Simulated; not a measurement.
{"formula": "Mg2As2O5", "space_group": "P-1", "property": "electric field gradients and quadrupole couplings", "method": {"name": "r²SCAN", "program": "dft", "known_error": "In our tests on 74 crystals, 83 quadrupole couplings of various elements lay typically 10% from the measured ones, and within 25% four times in five, though small ones can be far off."}, "notes": ["The gradients are for atoms at rest. Vzz is the tensor's principal value of largest size. A coupling is the size of eQVzz/h, for the isotope's tabulated quadrupole moment Q (Stone, IAEA, INDC(NDS)-0833, 2021). A site's number counts its element's sites in the structure's order.", "The remaining notes are on the crystal's structure and ground state.", "The gap in r²SCAN is typically 20 to 30% too narrow, by our tests."], "caution": "Some of these results are doubtful; see the notes after them.", "values": {"sites": {"Mg1": {"Vzz_1e21_V_per_m2": 1.2, "asymmetry": 0.39, "isotope": "25Mg", "quadrupole_coupling_size_MHz": 5.79, "highest_NQR_line_MHz": 1.69}, "Mg2": {"Vzz_1e21_V_per_m2": 1.8, "asymmetry": 0.94, "isotope": "25Mg", "quadrupole_coupling_size_MHz": 8.64, "highest_NQR_line_MHz": 2.31}, "Mg3": {"Vzz_1e21_V_per_m2": 2.34, "asymmetry": 0.89, "isotope": "25Mg", "quadrupole_coupling_size_MHz": 11.3, "highest_NQR_line_MHz": 3.04}, "Mg4": {"Vzz_1e21_V_per_m2": 1.2, "asymmetry": 1.0, "isotope": "25Mg", "quadrupole_coupling_size_MHz": 5.79, "highest_NQR_line_MHz": 1.53}, "As1": {"Vzz_1e21_V_per_m2": -26.7, "asymmetry": 0.19, "Vzz_axis": "at 58° to its shortest bond (to O)", "isotope": "75As", "quadrupole_coupling_size_MHz": 201, "highest_NQR_line_MHz": 101}, "As2": {"Vzz_1e21_V_per_m2": -27.8, "asymmetry": 0.13, "Vzz_axis": "at 54° to its shortest bond (to O)", "isotope": "75As", "quadrupole_coupling_size_MHz": 209, "highest_NQR_line_MHz": 105}, "As3": {"Vzz_1e21_V_per_m2": -26.7, "asymmetry": 0.06, "Vzz_axis": "at 71° to its shortest bond (to O)", "isotope": "75As", "quadrupole_coupling_size_MHz": 201, "highest_NQR_line_MHz": 101}, "As4": {"Vzz_1e21_V_per_m2": -30.4, "asymmetry": 0.48, "Vzz_axis": "at 48° to its shortest bond (to O)", "isotope": "75As", "quadrupole_coupling_size_MHz": 228, "highest_NQR_line_MHz": 118}, "O1": {"Vzz_1e21_V_per_m2": 8.56, "asymmetry": 0.06, "isotope": "17O", "quadrupole_coupling_size_MHz": 5.3, "highest_NQR_line_MHz": 1.59}, "O2": {"Vzz_1e21_V_per_m2": 9.81, "asymmetry": 0.39, "isotope": "17O", "quadrupole_coupling_size_MHz": 6.07, "highest_NQR_line_MHz": 1.77}, "O3": {"Vzz_1e21_V_per_m2": 8.67, "asymmetry": 0.24, "isotope": "17O", "quadrupole_coupling_size_MHz": 5.36, "highest_NQR_line_MHz": 1.59}, "O4": {"Vzz_1e21_V_per_m2": 9.04, "asymmetry": 0.21, "isotope": "17O", "quadrupole_coupling_size_MHz": 5.6, "highest_NQR_line_MHz": 1.66}, "O5": {"Vzz_1e21_V_per_m2": 11.5, "asymmetry": 0.65, "isotope": "17O", "quadrupole_coupling_size_MHz": 7.15, "highest_NQR_line_MHz": 2.0}, "O6": {"Vzz_1e21_V_per_m2": 9.45, "asymmetry": 0.15, "isotope": "17O", "quadrupole_coupling_size_MHz": 5.85, "highest_NQR_line_MHz": 1.75}, "O7": {"Vzz_1e21_V_per_m2": 9.2, "asymmetry": 0.16, "isotope": "17O", "quadrupole_coupling_size_MHz": 5.69, "highest_NQR_line_MHz": 1.7}, "O8": {"Vzz_1e21_V_per_m2": 9.59, "asymmetry": 0.2, "isotope": "17O", "quadrupole_coupling_size_MHz": 5.94, "highest_NQR_line_MHz": 1.77}, "O9": {"Vzz_1e21_V_per_m2": 9.27, "asymmetry": 0.1, "isotope": "17O", "quadrupole_coupling_size_MHz": 5.74, "highest_NQR_line_MHz": 1.72}, "O10": {"Vzz_1e21_V_per_m2": 12.3, "asymmetry": 0.5, "isotope": "17O", "quadrupole_coupling_size_MHz": 7.6, "highest_NQR_line_MHz": 2.18}}}, "structure": {"cell": {"a": 6.22, "b": 9.055, "c": 9.217, "alpha": 68.06, "beta": 82.18, "gamma": 79.68}, "sites": [["Mg", "2i", 0.1, 0.4102, 0.1546], ["Mg", "2i", 0.1692, 0.7469, 0.5324], ["Mg", "2i", 0.3433, 0.0923, 0.3711], ["Mg", "2i", 0.3945, 0.6041, 0.8504], ["As", "2i", 0.1149, 0.9637, 0.7506], ["As", "2i", 0.2346, 0.7232, 0.1677], ["As", "2i", 0.2773, 0.2163, 0.9833], ["As", "2i", 0.2914, 0.3879, 0.4892], ["O", "2i", 0.1185, 0.7569, 0.772], ["O", "2i", 0.1199, 0.9576, 0.3616], ["O", "2i", 0.1278, 0.3216, 0.3892], ["O", "2i", 0.1735, 0.4271, 0.9109], ["O", "2i", 0.2283, 0.6096, 0.3799], ["O", "2i", 0.3265, 0.5641, 0.0969], ["O", "2i", 0.334, 0.0047, 0.6049], ["O", "2i", 0.3856, 0.2364, 0.1448], ["O", "2i", 0.4632, 0.6546, 0.6127], ["O", "2i", 0.4879, 0.7955, 0.1491]], "relaxed_in": "r²SCAN", "starting_structure": "a guess, made by putting other elements into another crystal's structure, and relaxing or resizing it with learned potentials"}, "ground_state": {"method": "r²SCAN", "program": "dft", "energy_above_hull_meV_per_atom": 0, "magnetic_order": "none"}, "notes_on_the_results": {"notes": ["By Löwdin's projections, As2's p orbital along the axis of Vzz holds 1.00 electrons, and the two across it 0.59 each on average; As3's p orbital along the axis of Vzz holds 1.00 electrons, and the two across it 0.59 each on average; As4's p orbital along the axis of Vzz holds 1.01 electrons, and the two across it 0.59 each on average. These counts move charge from anions to cations, so they compare only between sites with like neighbours, and to about 0.03 electron. In our tests such counts followed large changes of a gradient, but not always those of about 10%.", "Where the asymmetry is near 1, Vzz's sign and axis say little."]}, "run_times": {"this_property": ["r²SCAN single point with electric field gradients (36 atoms, 80 k-points): 21 s on 16 vCPUs (AMD EPYC).", "r²SCAN single point (36 atoms, 80 k-points): 40 s on 16 vCPUs (AMD EPYC).", "Together these used 16 vCPU-minutes."]}}